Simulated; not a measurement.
{"step": "RuCl2(CO)2* → RuCl(CO)2* + Cl*", "face": "RuAl(110)", "about": "Part of a network of reactions for the thermal atomic layer deposition of RuAl on itself. The slab was cut from the crystal at rev-vdW-DF2's lattice (a = 2.993 Å), and is 6.3 Å thick, with its lowest 50% of atoms held and Al and Ru outermost. In rev-vdW-DF2 its surface energy is 42% above that of the lowest face that was tried, (100), at chemical potentials midway between those of the film's equilibria with its two neighbouring solids. In rev-vdW-DF2's tests of this slab with Cl, CO and an adatom, a finer k-mesh than the energies' moved an energy of adsorption by up to 0.007 eV (0.4%), a wider cell (where the site was the same) by 0.01 eV (0.6%), and more held layers by 0.05 eV (2.7%), where the percentages are of those energies' mean size. The clean slab has no moment in rev-vdW-DF2, but r²SCAN+rVV10 has a magnetic state that is 1 meV an atom lower, which isn't used.", "method": "Plane-wave PAW DFT in our DFT code. rev-vdW-DF2 made the structures and vibrations, from starts that learned potentials proposed, and r²SCAN+rVV10, optB88-vdW and RPBE are single points on those structures. optB88-vdW is close kin to rev-vdW-DF2, so their agreement shows little, and RPBE has no dispersion, so it binds large fragments too weakly. A star marks what is adsorbed. Each fragment is alone in its cell on a clean face, where a film that grows is crowded and rough. Energies are electronic, with no zero-point energy unless they say so. The slab is Al32Ru32, with its lowest 32 atoms held, in a cell of 1.01 nm² by 22.5 Å, with a dipole correction. Its k-mesh is 2×2 shifted for structures and 3×3 for energies, which are extrapolated from a Gaussian smearing of 0.2 eV. Each energy had a search for lower electronic states. rev-vdW-DF2's also tested for a magnet, and the other methods have spin only where it found one. Wavenumbers are with the slab held still, so by the reduced mass the stretch of a bond to one of its atoms is too low, by up to about half where that atom is much the lighter. Reactants and products are each at their lowest found, and apart, from runs that aren't among those timed here. Atoms count as bonded within 1.22 times the sum of their covalent radii plus 0.1 Å, and hollows of different stacking aren't told apart.", "search": "The learned potential PET-MAD began 18 scans and 40 guesses with the bonds half made, and refined the lowest, which it also tried at 24 other places. Another learned potential climbed from 32 copies of the lowest tops. DFT tried 3 of the lowest paths, and a lower one may exist. Moves between sites and conformers are taken to be faster than the step. One calculator jumped between all these structures, which is the likely cause of any warning on its trajectory's energy.", "known_errors": ["Against 15 barriers of small molecules on Ru, Rh, Ir and NiAl, derived from measurements (three are those of functionals that match molecular beams, one of them RPBE), the mean absolute error was 0.41 eV (46% of the mean size) in rev-vdW-DF2, 0.50 (55%) in r²SCAN+rVV10, 0.35 (39%) in optB88-vdW and 0.16 (18%) in RPBE. On average rev-vdW-DF2 put the 7 from the gas 0.56 eV (77%) too low, the 5 splittings on the surface 0.29 eV (31%) too low and the 3 recombinations 0.28 eV (22%) too high. In rev-vdW-DF2, 29 differences between them of over 0.2 eV (0.87 on average) were 58% off, and 86% had the right sign. So rev-vdW-DF2 missed our pass mark (0.2 eV and 25%, with differences under 50% off and 85% right in sign). RPBE met it. Trends between faces are barely tested. No measured case had a halogen, a precursor or a large ligand, or was on Mo or a silicide.", "In all 26 whole reactions that were checked against tabulated enthalpies (of metal halides, carbonyls and RuO₄), all four methods put the way from the gaseous precursor to the film too far uphill, by a mean 1.6 to 1.9 eV a molecule (47% to 57% of the mean size). Their spread doesn't show this error, and how it's shared among the steps is unknown.", "A random 162 steps were searched again on PET-MAD alone, about three times as hard and from another seed. In rev-vdW-DF2 its top was over 0.1 eV lower (about 14% of a typical barrier) in 24, and that much higher in 11. Only 10 of the lower ones were converged saddles that lead to the products, and those were at most 0.5 eV lower.", "As a test of the program alone, VASP made r²SCAN+rVV10 single points on the same structures for 1099 steps of smaller fragments without spin. Its barriers differed from our DFT code's by a mean 0.004 eV (0.6% of their mean size), and by at most 0.03."], "outcome": "The top is a saddle that was converged on DFT's forces, with a negative curvature along its mode. DFT relaxations from its two sides gave the structures before and after it. Those could stop at 0.05 eV/Å, so either may be a shelf and no true minimum.", "top_above_the_reactants_eV": {"rev-vdW-DF2": 0.26, "r²SCAN+rVV10": 0.37, "optB88-vdW": 0.22, "RPBE": 0.16, "range": "0.21 eV, 83% of their mean size (0.15 eV without RPBE)"}, "reaction_energy_eV": {"rev-vdW-DF2": -0.05, "r²SCAN+rVV10": 0.01, "optB88-vdW": -0.08, "RPBE": -0.24, "range": "0.25 eV, of values near zero (0.09 eV without RPBE)", "signs": "too near zero to tell"}, "rates": {"about": "By transition-state theory, at kT/h over the highest in free energy of the top and the two sides, with no tunnelling, diffusion or count of equivalent paths. Where two fragments meet, a constant is per site, and is to be multiplied by both coverages. The adsorbate's atoms vibrate harmonically on a rigid slab, with imaginary modes and those under 50 cm⁻¹ raised to that, which understates the entropy of what is loosely bound.", "°C": [200, 300, 400], "forward": {"rev-vdW-DF2_zero_point_change_to_the_top_eV": -0.01, "rev-vdW-DF2_prefactor_over_the_top_at_300_°C_per_s": "5.1e+12", "log10_rate_constant_per_s": {"rev-vdW-DF2": [10.0, 10.5, 10.8], "r²SCAN+rVV10": [8.8, 9.5, 10.0], "optB88-vdW": [10.5, 10.9, 11.2], "RPBE": [11.1, 11.4, 11.6], "range": [2.3, 1.9, 1.6], "range_without_RPBE": [1.7, 1.4, 1.2]}}, "backward": {"rev-vdW-DF2_zero_point_change_to_the_top_eV": 0.0, "rev-vdW-DF2_prefactor_over_the_top_at_300_°C_per_s": "1.6e+12", "log10_rate_constant_per_s": {"rev-vdW-DF2": [8.8, 9.4, 9.8], "r²SCAN+rVV10": [8.3, 9.0, 9.5], "optB88-vdW": [9.1, 9.6, 10.0], "RPBE": [7.9, 8.7, 9.2], "range": [1.2, 0.9, 0.8], "range_without_RPBE": [0.8, 0.6, 0.5]}}}, "in_rev-vdW-DF2": {"apart": {"RuCl2(CO)2*": "Ru to 2 Al and 2 Ru; C to 1 Al and 2 Ru (×2); O to 1 Ru (×2); Cl to 2 Ru (×2)", "RuCl(CO)2*": "Ru to 2 Al and 2 Ru; C to 1 Al and 2 Ru (×2); O to 1 Ru (×2); Cl to 1 Ru", "Cl*": "Cl to 1 Al and 2 Ru"}, "along_the_path": {"before": {"eV_against_the_top_on_the_structures_mesh": -0.29, "parting_Ru1–Cl7_Å": 2.59, "bonded": "Ru to 2 Al and 2 Ru; C to 1 Al and 2 Ru (×2); O to 1 Ru (×2); Cl to 2 Ru (×2)"}, "top": {"eV_against_the_top_on_the_structures_mesh": 0.0, "parting_Ru1–Cl7_Å": 3.1, "bonded": "Ru to 2 Al and 2 Ru; C to 1 Al and 2 Ru (×2); O to 1 Ru (×2); Cl to 1 Ru (×2)"}, "after": {"eV_against_the_top_on_the_structures_mesh": -0.34, "parting_Ru1–Cl7_Å": 4.66, "bonded": "Ru to 2 Al and 2 Ru; C to 1 Al and 2 Ru (×2); O to 1 Ru (×2); Cl to 1 Ru; Cl to 1 Al and 2 Ru"}}, "at_the_top": {"bonds_to_the_slab_Å": {"Ru1–Al(s)": [2.46, 2.56], "Ru1–Ru(s)": [2.71, 2.84], "C2–Ru(s)": [2.06, 2.2], "C2–Al(s)": [2.37], "O3–Ru(s)": [2.29], "C4–Ru(s)": [2.1, 2.23], "C4–Al(s)": [2.26], "O5–Ru(s)": [2.31], "Cl6–Ru(s)": [2.43], "Cl7–Ru(s)": [2.41]}, "own_bonds_Å": {"Ru1–C2": 2.03, "C2–O3": 1.24, "Ru1–C4": 2.01, "C4–O5": 1.24, "Ru1–Cl6": 2.37}, "bader_charge_e": -2.46, "bader_charges_e": {"Ru1": -0.0, "C2": 0.36, "O3": -1.05, "C4": 0.29, "O5": -1.05, "Cl6": -0.46, "Cl7": -0.55}, "work_function_eV": {"clean": 4.91, "with_it": 5.49}, "d_band_centre_of_the_bonded_atoms_when_clean_eV": -0.83, "largest_move_of_a_slab_atom_Å": 0.21, "wavenumbers_cm-1": "55i 80 88 114 127 157 167 179 201 215 232 243 296 315 371 375 410 424 527 1475 1507", "structure_Å": "Ru1 0.00 0.00 1.86; C2 0.47 -1.95 1.54; O3 0.30 -2.94 2.26; C4 1.94 0.41 1.54; O5 2.81 0.90 2.29; Cl6 -1.49 1.72 2.53; Cl7 -2.63 -1.61 2.18; Al(s) 0.79 1.43 -0.11; Al(s) -0.97 -1.07 -0.13; Ru(s) -1.74 1.42 0.13; Ru(s) 1.77 -1.15 0.15; Ru(s) 0.04 -3.51 0.05; Ru(s) 3.38 1.31 0.09; Ru(s) -3.54 -1.08 0.01"}}, "run_times": ["a search for a fragment's poses with the learned potential PET-MAD (71 atoms): 607 s on 16 vCPUs (Intel Xeon).", "a search for a step's saddles with the learned potential PET-MAD (71 atoms): 349 s on 16 vCPUs (AMD EPYC).", "rev-vdW-DF2 search for a saddle and its ends in our DFT code, with the learned potential PET-MAD choosing the steps, 2 runs (71 atoms): 267 to 949 s each on 16 vCPUs (AMD EPYC, Intel Xeon).", "rev-vdW-DF2 relaxation of a slab in our DFT code (64 atoms): 22 s on 16 vCPUs (AMD EPYC).", "rev-vdW-DF2 single point on a slab in our DFT code, with a search for lower electronic states, 3 runs (64 to 71 atoms): 40 to 566 s each on 16 vCPUs (Intel Xeon).", "r²SCAN+rVV10 single point on a slab in our DFT code, with a search for lower electronic states, 2 runs (64 to 71 atoms): 60 to 232 s each on 16 vCPUs (AMD EPYC, Intel Xeon).", "optB88-vdW single point on a slab in our DFT code, with a search for lower electronic states, 2 runs (64 to 71 atoms): 41 to 61 s each on 16 vCPUs (Intel Xeon).", "RPBE single point on a slab in our DFT code, with a search for lower electronic states, 2 runs (64 to 71 atoms): 22 to 53 s each on 16 vCPUs (Intel Xeon).", "searches for saddles and their ends with a learned potential, and not DFT (71 atoms): 7 s on one shared H100.", "rev-vdW-DF2 force constants of an adsorbate by finite differences in our DFT code, 2 runs (71 atoms): 214 to 422 s each on 16 vCPUs (Intel Xeon)."]}